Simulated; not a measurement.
{"formula": "LaCuO2", "space_group": "R-3m", "property": "the optical frequencies, with the atoms that move in each", "method": {"name": "lattice dynamics at Γ, starting from the crystal as relaxed in B3LYP", "program": "our DFT code", "run_in": "B3LYP", "as_run": ["Our DFT code calculated the vibrations at Γ by perturbation theory in B3LYP, for the relaxed crystal."], "in_general": "The harmonic frequencies at the zone centre of the primitive cell are calculated in the ground state's own method and magnetic order, for a metal or an insulator. They leave out the longitudinal shift, anharmonicity and the rest of the zone, so they can't show that a crystal is stable. Against 15 or more crystals' measurements, r²SCAN's and HSE06's highest frequency was typically 2 or 3% off, more if soft. Our DFT code gives the force constants, or VASP the forces on displaced atoms, from which our own scripts take them. The scripts impose the crystal's symmetry and the acoustic sum rule, and find the modes."}, "notes": ["Our DFT code calculated the vibrations at Γ by perturbation theory in B3LYP, for the relaxed crystal."], "values": {"lowest_optical_vibration_at_Γ_in_cm⁻¹": 113, "highest_vibration_at_Γ_without_the_longitudinal_shift_in_cm⁻¹": 628}, "structure": {"cell": {"a": 3.876, "c": 17.198}, "sites": [["La", "3a", 0, 0, 0], ["Cu", "3b", 0, 0, 0.5], ["O", "6c", 0, 0, 0.3941]], "relaxed_in": "B3LYP", "starting_structure": "a measured one from the Crystallography Open Database"}, "notes_on_the_results": {"notes": ["Optical vibrations at Γ in cm⁻¹, each with the element that has the largest share of its kinetic energy: 113 (×2, 65% Cu), 200 (44% Cu), 271 (×2, 86% O), 296 (×2, 100% O), 588 (71% O), 628 (100% O). In a polar crystal these are the transverse frequencies.", "Each element's frequency in cm⁻¹, if one of its atoms moved in every primitive cell, all in step, with the other atoms held, as a root mean square over sites and directions: La 108, Cu 221 and O 397. That leaves out the forces between an atom and its own copies, the nearest 3.9 Å away, so an atom that moved alone could be far faster. The root mean square of all the frequencies at Γ, with the three acoustic ones as zero, is 307 cm⁻¹."]}, "run_times": {"this_calculation": ["Our DFT code, B3LYP DFPT Γ-point phonons with their ground state (4 atoms, 196 k-points): 1.8 min on 16 vCPUs (AMD EPYC)."]}}